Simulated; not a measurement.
{"formula": "SiAsS", "space_group": "P-1", "property": "spin–orbit splittings at the band edges", "method": {"name": "r²SCAN with spin–orbit coupling", "program": "dft", "known_error": "In our tests on 11 semiconductors with no atom heavier than tellurium, r²SCAN's split-off energies were typically 5% under the measured ones (in Carrier and Wei, arXiv:cond-mat/0403409), while its gaps are usually too narrow, and its spin splittings have had only one test against measurement (Sakano et al., arXiv:1205.3005)."}, "notes": ["The bands, and so the gap, were made self-consistent with spin–orbit coupling, with no atom moved.", "The crystal has an inversion, which with time reversal keeps every level twofold, so no band's spins are split.", "Coordinates of k are in the reciprocal axes of the conventional cell.", "The remaining notes are on the crystal's structure and ground state.", "The gap in r²SCAN+rVV10 is typically 20 to 30% too narrow, by our tests."], "structure": {"cell": {"a": 4.395, "b": 5.847, "c": 6.075, "alpha": 66.33, "beta": 78.28, "gamma": 89.91}, "sites": [["Si", "2i", 0.0006, 0.2602, 0.4987], ["As", "2i", 0.4016, 0.0789, 0.3075], ["S", "2i", 0.1311, 0.3933, 0.7529]], "relaxed_in": "r²SCAN+rVV10", "starting_structure": "a calculated one from the Alexandria database"}, "values": {"r²SCAN_gap_without_the_coupling_eV": 1.51, "r²SCAN_gap_with_the_coupling_eV": 1.51, "valence_top_at": "near k = (0.5, 0, 0.5)", "conduction_bottom_at": "near k = (0.17, −0.02, 0.37)", "valence_spin_splitting_meV": 0, "valence_spin_splitting_coefficient_α_eV_Å": 0, "conduction_spin_splitting_meV": 0, "conduction_spin_splitting_coefficient_α_eV_Å": 0}, "ground_state": {"method": "r²SCAN+rVV10", "program": "dft", "energy_above_hull_meV_per_atom": 67, "magnetic_order": "none"}, "notes_on_the_results": {"notes": ["Without the coupling, neither edge is a threefold level that lies clear of the other bands, so no split-off energy is given."]}, "run_times": {"this_property": ["r²SCAN single point, 2 runs (6 atoms): 6 s (80 k-points) and 15 s (300 k-points) on 4 vCPUs (Intel Xeon).", "r²SCAN single point with band energies (6 atoms, 80 k-points, bands at 246 k-points): 7 s on 16 vCPUs (AMD EPYC).", "r²SCAN single point with band energies, 2 runs (6 atoms, 80 k-points): 7 s (bands at 38 k-points) and 10 s (bands at 15 k-points) on 4 vCPUs.", "r²SCAN+SOC single point with band energies (6 atoms, 80 k-points, with a search for the band edges over many further k-points): 10 s on 16 vCPUs (AMD EPYC).", "Together these used 7.1 vCPU-minutes."]}}